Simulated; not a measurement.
{"step": "SiBrI2* → SiI2* + Br*", "face": "tetragonal MoSi₂(110)", "about": "Part of a network of reactions for the thermal atomic layer deposition of MoSi2 on itself. The slab was cut from the crystal at rev-vdW-DF2's lattice (a = 3.215, c = 7.867 Å), and is 6.8 Å thick, with its lowest 50% of atoms held and Mo and Si outermost. In rev-vdW-DF2 its surface energy is 8% above that of the lowest face that was tried, (112), at chemical potentials midway between those of the film's equilibria with its two neighbouring solids. In rev-vdW-DF2's tests of this slab with Cl, CO and an adatom, a finer k-mesh than the energies' moved an energy of adsorption by up to 0.005 eV (0.2%), a wider cell (where the site was the same) by 0.007 eV (0.3%), and more held layers by 0.04 eV (2.1%), where the percentages are of those energies' mean size. The film is taken to be this form of the crystal, though it may grow in another, or be amorphous.", "method": "Plane-wave PAW DFT in our DFT code. rev-vdW-DF2 made the structures and vibrations, from starts that learned potentials proposed, and r²SCAN+rVV10, optB88-vdW and RPBE are single points on those structures. optB88-vdW is close kin to rev-vdW-DF2, so their agreement shows little, and RPBE has no dispersion, so it binds large fragments too weakly. A star marks what is adsorbed. Each fragment is alone in its cell on a clean face, where a film that grows is crowded and rough. Energies are electronic, with no zero-point energy unless they say so. The slab is Mo28Si56, with its lowest 42 atoms held, in a cell of 1.25 nm² by 25 Å, with a dipole correction. Its k-mesh is 2×2 shifted for structures and 3×3 for energies, which are extrapolated from a Gaussian smearing of 0.2 eV. Each energy had a search for lower electronic states. rev-vdW-DF2's also tested for a magnet, and the other methods have spin only where it found one. Wavenumbers are with the slab held still, so by the reduced mass the stretch of a bond to one of its atoms is too low, by up to about half where that atom is much the lighter. Reactants and products are each at their lowest found, and apart, from runs that aren't among those timed here. Atoms count as bonded within 1.22 times the sum of their covalent radii plus 0.1 Å, and hollows of different stacking aren't told apart.", "search": "The learned potential PET-MAD began 18 scans and 40 guesses with the bonds half made, and refined the lowest, which it also tried at 24 other places. Another learned potential climbed from 32 copies of the lowest tops. DFT tried 3 of the lowest paths, and a lower one may exist. Moves between sites and conformers are taken to be faster than the step. One calculator jumped between all these structures, which is the likely cause of any warning on its trajectory's energy.", "known_errors": ["Against 15 barriers of small molecules on Ru, Rh, Ir and NiAl, derived from measurements (three are those of functionals that match molecular beams, one of them RPBE), the mean absolute error was 0.41 eV (46% of the mean size) in rev-vdW-DF2, 0.50 (55%) in r²SCAN+rVV10, 0.35 (39%) in optB88-vdW and 0.16 (18%) in RPBE. On average rev-vdW-DF2 put the 7 from the gas 0.56 eV (77%) too low, the 5 splittings on the surface 0.29 eV (31%) too low and the 3 recombinations 0.28 eV (22%) too high. In rev-vdW-DF2, 29 differences between them of over 0.2 eV (0.87 on average) were 58% off, and 86% had the right sign. So rev-vdW-DF2 missed our pass mark (0.2 eV and 25%, with differences under 50% off and 85% right in sign). RPBE met it. Trends between faces are barely tested. No measured case had a halogen, a precursor or a large ligand, or was on Mo or a silicide.", "A random 162 steps were searched again on PET-MAD alone, about three times as hard and from another seed. In rev-vdW-DF2 its top was over 0.1 eV lower (about 14% of a typical barrier) in 24, and that much higher in 11. Only 10 of the lower ones were converged saddles that lead to the products, and those were at most 0.5 eV lower.", "As a test of the program alone, VASP made r²SCAN+rVV10 single points on the same structures for 1099 steps of smaller fragments without spin. Its barriers differed from our DFT code's by a mean 0.004 eV (0.6% of their mean size), and by at most 0.03."], "outcome": "The top is a saddle that was converged on DFT's forces, with a negative curvature along its mode. DFT relaxations from its two sides gave the structures before and after it. Those could stop at 0.05 eV/Å, so either may be a shelf and no true minimum.", "top_above_the_reactants_eV": {"rev-vdW-DF2": 0.31, "r²SCAN+rVV10": 0.34, "optB88-vdW": 0.29, "RPBE": 0.3, "range": "0.05 eV, 16% of their mean size (0.05 eV without RPBE)"}, "reaction_energy_eV": {"rev-vdW-DF2": -0.12, "r²SCAN+rVV10": -0.03, "optB88-vdW": -0.13, "RPBE": 0.06, "range": "0.19 eV, of values near zero (0.10 eV without RPBE)", "signs": "differ, but only by RPBE's"}, "rates": {"about": "By transition-state theory, at kT/h over the highest in free energy of the top and the two sides, with no tunnelling, diffusion or count of equivalent paths. Where two fragments meet, a constant is per site, and is to be multiplied by both coverages. The adsorbate's atoms vibrate harmonically on a rigid slab, with imaginary modes and those under 50 cm⁻¹ raised to that, which understates the entropy of what is loosely bound.", "°C": [200, 300, 400], "forward": {"rev-vdW-DF2_zero_point_change_to_the_top_eV": -0.01, "rev-vdW-DF2_prefactor_over_the_top_at_300_°C_per_s": "2.2e+12", "log10_rate_constant_per_s": {"rev-vdW-DF2": [9.0, 9.6, 10.0], "r²SCAN+rVV10": [8.7, 9.4, 9.8], "optB88-vdW": [9.3, 9.9, 10.2], "RPBE": [9.2, 9.8, 10.1], "range": [0.6, 0.5, 0.4], "range_without_RPBE": [0.6, 0.5, 0.4]}}, "backward": {"rev-vdW-DF2_zero_point_change_to_the_top_eV": 0.0, "rev-vdW-DF2_prefactor_over_the_top_at_300_°C_per_s": "9.7e+11", "log10_rate_constant_per_s": {"rev-vdW-DF2": [7.3, 8.1, 8.7], "r²SCAN+rVV10": [8.0, 8.7, 9.2], "optB88-vdW": [7.5, 8.3, 8.8], "RPBE": [9.4, 9.9, 10.2], "range": [2.1, 1.8, 1.5], "range_without_RPBE": [0.7, 0.6, 0.5]}}}, "in_rev-vdW-DF2": {"apart": {"SiBrI2*": "Si to 1 Mo and 1 Si; I to 1 Mo (×2)", "Br*": "Br to 1 Mo", "SiI2*": "I to 1 Mo (×2); Si to 1 Mo and 1 Si"}, "along_the_path": {"before": {"eV_against_the_top_on_the_structures_mesh": -0.06, "parting_Br1–Si2_Å": 2.59, "bonded": "Br to 1 Mo; Si to 1 Mo and 1 Si; I to 1 Mo"}, "top": {"eV_against_the_top_on_the_structures_mesh": 0.0, "parting_Br1–Si2_Å": 3.31, "bonded": "Br to 1 Mo; Si to 1 Mo and 1 Si; I to 1 Mo"}, "after": {"eV_against_the_top_on_the_structures_mesh": -0.01, "parting_Br1–Si2_Å": 3.84, "bonded": "Br to 1 Mo; Si to 1 Mo and 1 Si; I to 1 Mo"}}, "at_the_top": {"bonds_to_the_slab_Å": {"Br1–Mo(s)": [2.6], "Si2–Mo(s)": [2.4], "Si2–Si(s)": [2.85], "I4–Mo(s)": [2.88]}, "own_bonds_Å": {"Si2–I3": 2.48, "Si2–I4": 2.75}, "bader_charge_e": -0.63, "bader_charges_e": {"Br1": -0.51, "Si2": 0.6, "I3": -0.42, "I4": -0.31}, "work_function_eV": {"clean": 4.45, "with_it": 4.83}, "d_band_centre_of_the_bonded_atoms_when_clean_eV": -0.11, "largest_move_of_a_slab_atom_Å": 0.15, "wavenumbers_cm-1": "25i 21 33 41 58 75 95 105 122 159 216 408", "structure_Å": "Br1 0.00 0.00 2.51; Si2 0.09 -3.29 2.17; I3 -0.76 -3.52 4.49; I4 2.72 -2.71 2.69; Mo(s) 0.18 0.47 -0.03; Si(s) 1.07 -1.94 -0.14; Mo(s) -0.60 -3.90 -0.05; Mo(s) 3.58 -2.49 -0.05"}}, "run_times": ["a search for a fragment's poses with the learned potential PET-MAD (88 atoms): 482 s on 16 vCPUs (Intel Xeon).", "a search for a step's saddles with the learned potential PET-MAD (88 atoms): 1,276 s on 16 vCPUs (Intel Xeon).", "rev-vdW-DF2 search for a saddle and its ends in our DFT code, with the learned potential PET-MAD choosing the steps, 2 runs (88 atoms): 240 to 633 s each on 16 vCPUs (AMD EPYC, Intel Xeon).", "rev-vdW-DF2 relaxation of a slab in our DFT code (84 atoms): 23 s on 16 vCPUs (AMD EPYC).", "rev-vdW-DF2 single point on a slab in our DFT code, with a search for lower electronic states, 3 runs (84 to 88 atoms): 23 to 313 s each on 16 vCPUs (AMD EPYC).", "r²SCAN+rVV10 single point on a slab in our DFT code, with a search for lower electronic states, 2 runs (84 to 88 atoms): 89 to 263 s each on 16 vCPUs (AMD EPYC, Intel Xeon).", "optB88-vdW single point on a slab in our DFT code, with a search for lower electronic states, 2 runs (84 to 88 atoms): 34 to 36 s each on 16 vCPUs (AMD EPYC).", "RPBE single point on a slab in our DFT code, with a search for lower electronic states, 2 runs (84 to 88 atoms): 37 to 111 s each on 16 vCPUs (AMD EPYC, Intel Xeon).", "searches for saddles and their ends with a learned potential, and not DFT (88 atoms): 14 s on one shared H100.", "rev-vdW-DF2 force constants of an adsorbate by finite differences in our DFT code (88 atoms): 372 s on 16 vCPUs (AMD EPYC)."]}